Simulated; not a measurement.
{"formula": "SrAl2Te2Se2", "space_group": "Cccm", "property": "infrared spectrum", "method": {"name": "r²SCAN+rVV10, from the harmonic vibrations at Γ and the Born charges, with the response to a field in r²SCAN", "program": "dft", "known_error": "In our tests of r²SCAN on 200 measured infrared and Raman lines of 41 crystals, half of the frequencies were within 1.6% and nine in ten within 7%, soft ones worst, but no intensity was compared with a measurement."}, "notes": ["By symmetry, the optical modes are 5Ag + 6B1g + 5B2g + 5B3g, seen in Raman spectra alone; 3B1u + 6B2u + 6B3u, seen in infrared spectra alone; and 3Au, seen in neither.", "Only a few kinds of bond are examined in naming a mode's motion, so it may also stretch others.", "The lines are at their harmonic, transverse frequencies. Stability away from Γ wasn't calculated. Intensities are areas, averaged over directions and for a mole of the formula as it's written. A relative one has the largest as 100, and is null where symmetry forbids the line. Brackets give the direction of the field that is absorbed. Only the main shares of the kinetic energy are given.", "The values leave out spin–orbit coupling.", "The remaining notes are on the crystal's structure and ground state.", "The gap in r²SCAN+rVV10 is typically 20 to 30% too narrow, by our tests."], "structure": {"cell": {"a": 6.496, "b": 11.502, "c": 11.281}, "sites": [["Sr", "4a", 0, 0, 0.25], ["Al", "8l", 0.0169, 0.2553, 0], ["Te", "8l", 0.2449, 0.9217, 0], ["Se", "8k", 0.25, 0.25, 0.1651]], "relaxed_in": "r²SCAN+rVV10", "starting_structure": "a calculated one, made by putting other elements into a structure from the Materials Project or the Crystallography Open Database and relaxing it with the learned potential PET-OMat"}, "values": {"infrared_active_lines": 15, "strongest_line_cm-1": 329, "its_intensity_km_per_mol": 575, "total_intensity_km_per_mol": 2051, "highest_polar_longitudinal_frequency_cm-1": 384, "lines": [{"frequency_cm-1": 27, "symmetry": "B3u (∥ a)", "relative_intensity": 1, "raman_active": false, "kinetic_energy": "Te 57%, Se 25%"}, {"frequency_cm-1": 37, "symmetry": "B3g", "relative_intensity": null, "raman_active": true, "kinetic_energy": "Sr 59%, Te 39%"}, {"frequency_cm-1": 41, "symmetry": "B2u (∥ b)", "relative_intensity": 2, "raman_active": false, "kinetic_energy": "Te 55%, Se 23%"}, {"frequency_cm-1": 51, "symmetry": "B2g", "relative_intensity": null, "raman_active": true, "kinetic_energy": "Sr 79%"}, {"frequency_cm-1": 71, "symmetry": "B2g", "relative_intensity": null, "raman_active": true, "kinetic_energy": "Se 55%, Te 44%"}, {"frequency_cm-1": 71, "symmetry": "Au", "relative_intensity": null, "raman_active": false, "kinetic_energy": "Se 58%, Te 24%, Al 19%"}, {"frequency_cm-1": 72, "symmetry": "B2u (∥ b)", "relative_intensity": 14, "raman_active": false, "kinetic_energy": "Sr 70%, Te 18%"}, {"frequency_cm-1": 78, "symmetry": "B3g", "relative_intensity": null, "raman_active": true, "kinetic_energy": "Se 91%"}, {"frequency_cm-1": 79, "symmetry": "B3u (∥ a)", "relative_intensity": 5, "raman_active": false, "kinetic_energy": "Sr 72%, Se 21%"}, {"frequency_cm-1": 90, "symmetry": "B1u (∥ c)", "relative_intensity": 2, "raman_active": false, "kinetic_energy": "Se 49%, Te 22%, Sr 17%"}, {"frequency_cm-1": 93, "symmetry": "B1g", "relative_intensity": null, "raman_active": true, "kinetic_energy": "Te 81%"}, {"frequency_cm-1": 97, "symmetry": "B3g", "relative_intensity": null, "raman_active": true, "kinetic_energy": "Se 71%"}, {"frequency_cm-1": 98, "symmetry": "B2g", "relative_intensity": null, "raman_active": true, "kinetic_energy": "Se 40%, Te 36%, Sr 19%"}, {"frequency_cm-1": 98, "symmetry": "Ag", "relative_intensity": null, "raman_active": true, "kinetic_energy": "Te 87%"}, {"frequency_cm-1": 99, "symmetry": "Au", "relative_intensity": null, "raman_active": false, "kinetic_energy": "Te 76%, Se 21%"}, {"frequency_cm-1": 100, "symmetry": "B3g", "relative_intensity": null, "raman_active": true, "kinetic_energy": "Te 53%, Sr 27%, Se 19%"}, {"frequency_cm-1": 109, "symmetry": "B2g", "relative_intensity": null, "raman_active": true, "kinetic_energy": "Se 79%"}, {"frequency_cm-1": 111, "symmetry": "B2u (∥ b)", "relative_intensity": 8, "raman_active": false, "kinetic_energy": "Se 69%, Te 27%"}, {"frequency_cm-1": 111, "symmetry": "B3u (∥ a)", "relative_intensity": 2, "raman_active": false, "kinetic_energy": "Se 61%, Te 32%"}, {"frequency_cm-1": 127, "symmetry": "B1g", "relative_intensity": null, "raman_active": true, "kinetic_energy": "Te 56%, Sr 37%"}, {"frequency_cm-1": 137, "symmetry": "Ag", "relative_intensity": null, "raman_active": true, "kinetic_energy": "Te 86%"}, {"frequency_cm-1": 139, "symmetry": "B1u (∥ c)", "relative_intensity": 21, "raman_active": false, "kinetic_energy": "Sr 67%, Te 32%"}, {"frequency_cm-1": 150, "symmetry": "B1g", "relative_intensity": null, "raman_active": true, "kinetic_energy": "Sr 54%, Te 33%"}, {"frequency_cm-1": 150, "symmetry": "B3u (∥ a)", "relative_intensity": 0, "raman_active": false, "kinetic_energy": "Se 53%, Te 45%"}, {"frequency_cm-1": 155, "symmetry": "B2u (∥ b)", "relative_intensity": 0, "raman_active": false, "kinetic_energy": "Se 59%, Te 38%"}, {"frequency_cm-1": 192, "symmetry": "B1g", "relative_intensity": null, "raman_active": true, "kinetic_energy": "Se 81%"}, {"frequency_cm-1": 193, "symmetry": "Ag", "relative_intensity": null, "raman_active": true, "kinetic_energy": "Se 85%"}, {"frequency_cm-1": 263, "symmetry": "Ag", "relative_intensity": null, "raman_active": true, "kinetic_energy": "Al 85%"}, {"frequency_cm-1": 264, "symmetry": "B1g", "relative_intensity": null, "raman_active": true, "kinetic_energy": "Al 84%"}, {"frequency_cm-1": 296, "symmetry": "B3g", "relative_intensity": null, "raman_active": true, "kinetic_energy": "Al 82%, Se 18%", "motion": "stretches Al–Se"}, {"frequency_cm-1": 296, "symmetry": "B2g", "relative_intensity": null, "raman_active": true, "kinetic_energy": "Al 81%, Se 19%", "motion": "stretches Al–Se"}, {"frequency_cm-1": 299, "symmetry": "B2u (∥ b)", "relative_intensity": 45, "raman_active": false, "kinetic_energy": "Al 85%"}, {"frequency_cm-1": 301, "symmetry": "B3u (∥ a)", "relative_intensity": 73, "raman_active": false, "kinetic_energy": "Al 86%"}, {"frequency_cm-1": 329, "symmetry": "B2u (∥ b)", "relative_intensity": 31, "raman_active": false, "kinetic_energy": "Al 87%"}, {"frequency_cm-1": 329, "symmetry": "B3u (∥ a)", "relative_intensity": 100, "raman_active": false, "kinetic_energy": "Al 88%"}, {"frequency_cm-1": 364, "symmetry": "B1u (∥ c)", "relative_intensity": 51, "raman_active": false, "kinetic_energy": "Al 78%, Se 21%", "motion": "stretches Al–Se"}, {"frequency_cm-1": 385, "symmetry": "Au", "relative_intensity": null, "raman_active": false, "kinetic_energy": "Al 78%, Se 21%", "motion": "stretches Al–Se"}, {"frequency_cm-1": 398, "symmetry": "Ag", "relative_intensity": null, "raman_active": true, "kinetic_energy": "Al 90%", "motion": "stretches Al–Se"}, {"frequency_cm-1": 407, "symmetry": "B1g", "relative_intensity": null, "raman_active": true, "kinetic_energy": "Al 91%", "motion": "stretches Al–Se"}]}, "ground_state": {"method": "r²SCAN+rVV10", "program": "dft", "energy_above_hull_meV_per_atom": 27, "magnetic_order": "none"}, "notes_on_the_results": {"notes": ["The Born charges, as means over directions and each element's atoms, are 2.58 for Sr, 2.42 for Al, −1.71 for Te and −2.00 for Se. A line's dipole needn't follow from the mean Born charges, since their principal values run from 1.94 to 3.04 for Sr, from 1.69 to 3.33 for Al, from −2.16 to −1.31 for Te and from −2.56 to −1.54 for Se."]}, "run_times": {"this_property": ["r²SCAN+rVV10 finite-difference Γ-point phonons with their ground state (14 atoms, 48 k-points): 82 s on 16 vCPUs (AMD EPYC).", "r²SCAN DFPT permittivity and Born charges with their ground state (14 atoms, 48 k-points, further k-points of its own for the field's response): 41 s on 16 vCPUs (AMD EPYC).", "Together these used 33 vCPU-minutes."]}}